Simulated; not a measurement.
{"formula": "CsLaS2", "space_group": "R-3m", "property": "quasiparticle band gap", "method": {"name": "G₀W₀ from r²SCAN, without phonons or spin–orbit coupling, but for the values that name the coupling", "program": "dft", "known_error": "In our tests on 44 semiconductors without heavy atoms, none an oxide, G₀W₀ from r²SCAN missed the measured band gap by 0.15 eV on average, and was more often too wide."}, "notes": ["For the gap with spin–orbit coupling, each band edge is moved as the coupling moves it in r²SCAN.", "Excitons absorb light below this gap: by some tens of meV in a covalent semiconductor, by up to several tenths of an eV in an oxide, and by 1 to 4 eV where molecular ions or separate groups, such as NO₂⁻ or VO₄³⁻, hold them.", "The DFT code gives the quasiparticle levels, and our own scripts extrapolate them in plane waves and k-points and interpolate them onto a denser mesh of k-points.", "Coordinates of k are in the reciprocal axes of the conventional cell."], "values": {"band_gap_eV": 3.87, "gap_type": "indirect", "valence_top_at": "Γ", "conduction_bottom_at": "zone-boundary point k = (0, 0.5, 1)", "least_direct_gap_eV": 4.13, "least_direct_gap_at": "zone-boundary point k = (0, 0.5, 1)", "numerical_error_eV": 0.06, "quasiparticle_weight_at_valence_top": 0.77, "quasiparticle_weight_at_conduction_bottom": 0.82, "gap_between_the_same_states_in_r²SCAN_eV": 2.82, "gap_between_the_same_states_with_bare_exchange_eV": 9.1, "band_gap_with_spin_orbit_eV": 3.83, "least_direct_gap_with_spin_orbit_eV": 4.07}, "structure": {"cell": {"a": 4.31, "c": 24.087}, "sites": [["Cs", "3a", 0, 0, 0], ["La", "3b", 0, 0, 0.5], ["S", "6c", 0, 0, 0.2298]], "relaxed_in": "r²SCAN+rVV10", "starting_structure": "a calculated one from the Materials Project"}, "ground_state": {"method": "r²SCAN+rVV10", "program": "dft", "energy_above_hull_meV_per_atom": 0, "band_gap_eV": 2.76, "magnetic_order": "none"}, "notes_on_the_results": {"notes": ["G₀W₀ starts from r²SCAN without rVV10, whose gap on this structure is 2.82 eV.", "On 128 k-points, with the screening and the empty bands cut off at 100 eV, G₀W₀'s gap is an unconverged 3.65 eV. Extrapolating the mesh, from 49 and 128 points, changes that by 0.00 eV. Extrapolating the basis, by runs with harder PAW files and cutoffs of up to 400 eV on a coarser mesh, and by a remainder that is fitted to higher cutoffs in small cells, changes it by +0.22 eV. The numerical error is about ±0.06 eV, mostly from the basis."]}, "run_times": {"this_property": ["G₀W₀@r²SCAN quasiparticle energies with their ground state, 5 runs (4 atoms): from 6 s (4 k-points, 309 bands, 100 eV screening cutoff) to 29 s (4 k-points, 1,246 bands, 260 eV screening cutoff) on 4 vCPUs (Intel Xeon), summing to 83 s.", "G₀W₀@r²SCAN quasiparticle energies with their ground state, 2 runs (4 atoms): 14 s (128 k-points, 309 bands, 100 eV screening cutoff) and 36 s (4 k-points, 2,362 bands, 400 eV screening cutoff) on 16 vCPUs.", "r²SCAN+rVV10 single point with band energies, 2 runs (4 atoms, 81 k-points): 4 s (bands at 12 k-points) and 6 s (bands at 11 k-points) on 4 vCPUs (Intel Xeon).", "r²SCAN single point, 2 runs (4 atoms): 6 s (81 k-points) and 7 s (338 k-points) on 4 vCPUs (AMD EPYC).", "r²SCAN single point with band energies, 3 runs (4 atoms, 81 k-points): from 5 s (bands at 15 k-points) to 8 s (bands at 51 k-points) on 4 vCPUs (AMD EPYC), summing to 20 s.", "r²SCAN+SOC single point with band energies (4 atoms, 81 k-points, with a search for the band edges over many further k-points): 6 s on 16 vCPUs (Intel Xeon).", "Together these used 23 vCPU-minutes."]}}